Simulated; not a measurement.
{"formula": "Y12Ni6Au", "space_group": "Im-3", "property": "plasma frequency and Fermi velocity", "method": {"name": "r²SCAN", "program": "The DFT code and BoltzTraP2 26.3.1", "known_error": "In our tests on 28 metals, its plasma frequencies missed the measured ones by 13% in the median and were mostly too high, most of all in the magnets Fe and FeSn, at 1.7 and 2.6 times the measured."}, "notes": ["BoltzTraP2 interpolated the bands from 518 irreducible k-points. The sums over the Fermi surface are at 300 K, without spin–orbit coupling. The plasma frequency is Drude's, unscreened. All electrons are taken to have one mean free path λ, which isn't calculated. Correlations that make electrons heavier are left out.", "These are the figures of the magnetic order that is given, and can change much with that order."], "caution": "The crystal's structure or ground state is in some doubt; see the notes after the results.", "structure": {"cell": {"a": 9.646}, "sites": [["Y", "24g", 0, 0.1864, 0.3009], ["Ni", "12e", 0.1225, 0, 0.5], ["Au", "2a", 0, 0, 0]], "relaxed_in": "r²SCAN", "starting_structure": "a calculated one from the Alexandria database"}, "values": {"plasma_frequency_eV": 1.4, "rms_fermi_velocity_1e5_m_per_s": 1.31, "resistivity_times_mean_free_path_1e-16_ohm_m2": 36.3, "spin_polarisation_of_current_percent": -21}, "ground_state": {"method": "r²SCAN", "program": "dft", "energy_above_hull_meV_per_atom": 30, "magnetic_order": "ferromagnetic", "kind_of_order_is_decided_in_this_method": false}, "notes_on_the_results": {"notes": ["The mean plasma frequency is 0.88 eV for the majority spin and 1.08 eV for the minority spin, which add in squares. In these sums the two spins have 0.37 and 0.66 states per eV and atom, with root-mean-square velocities of 1.37 and 1.27 × 10⁵ m/s. With one relaxation time, the current's spin polarisation is 21%, in favour of the minority spin.", "The remaining notes are on the crystal's structure and ground state.", "The magnetic order is undecided, since the lowest states are too close to rank with confidence. DFT often gives a metal weak moments that the real one lacks, so this one's may not be real."]}, "run_times": {"this_property": ["r²SCAN single point with band energies, 10 runs (19 atoms, 6×6×6 k-mesh, spin-polarised): from 18 s (bands at 18 k-points) to 83 s (bands at 259 k-points) on 16 vCPUs, summing to 9.1 min.", "BoltzTraP2, band interpolation and Boltzmann transport, 5 runs (19 atoms): from 10 s (26 bands, 18 irreducible k-points) to 20 s (26 bands, 518 irreducible k-points) on 4 vCPUs (AMD EPYC), summing to 67 s.", "Together these used 2.5 vCPU-hours."]}}